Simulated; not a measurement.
{"series": "Core levels after adsorption of LaCp3 on the metals, nitrides and oxides that meet in selective deposition", "what_changes": "the surface", "about": "These values are gathered from the members' own records, and the series may have further members that aren't given here. A pair of members is compared in the methods that have both. The methods disagree on it if two put it in opposite orders, each by more than any stated margin, and it's otherwise too close to tell if one is within that margin. Signs are counted likewise. A percentage is null where the mean size is within the margin. Agreement between methods doesn't show that they're right.", "quantities": [{"quantity": "shift from free LaCp3's C bonded to H, 2 C and La, in eV", "methods_and_checks": ["Plane-wave PAW DFT in VASP 6.6.1, as the difference of total energies with and without a core hole, corrected on a surface for the hole's periodic images. Each functional takes the same structure, which r²SCAN+rVV10 in our DFT code relaxed, mostly from a learned potential's proposal. Each element's binding energies are tied to one measured line, so the functionals' agreement on their size shows little, and it's their changes between members that test them. The runs have a frozen core, and on our test molecules r²SCAN's 2p shifts of Al, Si, P and S were on average 6 to 7% larger than all-electron PySCF's, by up to 0.6 eV, and some metals' were off by as large a share or more. A small shift whose initial- and final-state parts nearly cancel can be off by a larger one. A member with unlike atoms of an element gives the sort that its note names. Unless the quantity names an element, that atom can be of another element from one member to the next, as the one that binds comes first. Outside metals each face has its own zero, its vacuum level, so a change of binding energy between faces includes that of their potentials, and spectra wouldn't show it as it stands. Members can differ in their site and coverage, and their own records have the known errors."], "members": [{"member": "bare Cu(111)", "note": "1s of C in LaCp3, bonded to H, 2 C and La; counted from free LaCp3's C bonded to H, 2 C and La; its sort is unchecked against measurements", "r²SCAN": -1.29, "RPBE": -1.43, "PBEsol": -1.3}, {"member": "hydroxylated α-Al₂O₃(0001), with 15.3 bridging OH per nm²", "note": "1s of C in LaCp3, bonded to H, 2 C and La; counted from free LaCp3's C bonded to H, 2 C and La; its own record has a doubt; its sort is unchecked against measurements", "r²SCAN": -1.99, "HSE06": -2.0, "PBEsol": -1.97}, {"member": "α-cristobalite SiO₂(101) with 4.9 single silanols per nm²", "note": "1s of C in LaCp3, bonded to H, 2 C and La; counted from free LaCp3's C bonded to H, 2 C and La; its own record has a doubt; its sort is unchecked against measurements. Its energy was slow to settle, probably as electrons drifted into a level that the hole pulls down, so every functional's value may include some or all of that transfer.", "HSE06": -0.53, "PBEsol": -0.54}]}, {"quantity": "shift from the substrate's own line, of a surface atom that the species has changed, in eV", "methods_and_checks": ["Plane-wave PAW DFT in VASP 6.6.1, as the difference of total energies with and without a core hole, corrected on a surface for the hole's periodic images. Each functional takes the same structure, which r²SCAN+rVV10 in our DFT code relaxed, mostly from a learned potential's proposal. Each element's binding energies are tied to one measured line, so the functionals' agreement on their size shows little, and it's their changes between members that test them. The runs have a frozen core, and on our test molecules r²SCAN's 2p shifts of Al, Si, P and S were on average 6 to 7% larger than all-electron PySCF's, by up to 0.6 eV, and some metals' were off by as large a share or more. A small shift whose initial- and final-state parts nearly cancel can be off by a larger one. A member with unlike atoms of an element gives the sort that its note names. Unless the quantity names an element, that atom can be of another element from one member to the next, as the one that binds comes first. Outside metals each face has its own zero, its vacuum level, so a change of binding energy between faces includes that of their potentials, and spectra wouldn't show it as it stands. Members can differ in their site and coverage, and their own records have the known errors."], "members": [{"member": "bare Cu(111)", "note": "2p3/2 of surface Cu bonded to 9 Cu, and to La of the species; its sort is unchecked against measurements", "r²SCAN": -0.09, "RPBE": -0.09, "PBEsol": -0.11}, {"member": "hydroxylated α-Al₂O₃(0001), with 15.3 bridging OH per nm²", "note": "1s of surface O bonded to H and 2 Al, and to La of the species; its own record has a doubt; its sort is unchecked against measurements", "r²SCAN": 1.43, "HSE06": 1.46, "PBEsol": 1.31}, {"member": "α-cristobalite SiO₂(101) with 4.9 single silanols per nm²", "note": "1s of surface O bonded to H and Si, and to La of the species; its sort is unchecked against measurements", "r²SCAN": 0.78, "HSE06": 0.79, "PBEsol": 0.72}], "agreement": {"margin": 0.1, "all methods": {"on_each_member's_sign": {"agree": 2, "disagree": 0, "too_close_to_tell": 1}, "on_each_pair's_order": {"agree": 3, "disagree": 0}}, "PBEsol against r²SCAN": {"on_each_member's_sign": {"agree": 2, "disagree": 0, "too_close_to_tell": 1}, "on_each_pair's_order": {"agree": 3, "disagree": 0}, "mean_difference": -0.0667, "mean_absolute_difference_as_percent_of_the_mean_size": 8.7, "mean_absolute_difference_in_changes_between_members_as_percent_of_their_mean_size": 6.6}, "HSE06 against r²SCAN": {"on_each_member's_sign": {"agree": 2, "disagree": 0}, "on_each_pair's_order": {"agree": 1, "disagree": 0}, "mean_difference": 0.02, "mean_absolute_difference_as_percent_of_the_mean_size": 1.8, "mean_absolute_difference_in_changes_between_members_as_percent_of_their_mean_size": 3.1}}}, {"quantity": "C 1s binding energy from the clean face's vacuum level, in eV", "methods_and_checks": ["Plane-wave PAW DFT in VASP 6.6.1, as the difference of total energies with and without a core hole, corrected on a surface for the hole's periodic images. Each functional takes the same structure, which r²SCAN+rVV10 in our DFT code relaxed, mostly from a learned potential's proposal. Each element's binding energies are tied to one measured line, so the functionals' agreement on their size shows little, and it's their changes between members that test them. The runs have a frozen core, and on our test molecules r²SCAN's 2p shifts of Al, Si, P and S were on average 6 to 7% larger than all-electron PySCF's, by up to 0.6 eV, and some metals' were off by as large a share or more. A small shift whose initial- and final-state parts nearly cancel can be off by a larger one. A member with unlike atoms of an element gives the sort that its note names. Unless the quantity names an element, that atom can be of another element from one member to the next, as the one that binds comes first. Outside metals each face has its own zero, its vacuum level, so a change of binding energy between faces includes that of their potentials, and spectra wouldn't show it as it stands. Members can differ in their site and coverage, and their own records have the known errors."], "members": [{"member": "hydroxylated α-Al₂O₃(0001), with 15.3 bridging OH per nm²", "note": "1s of C in LaCp3, bonded to H, 2 C and La; its own record has a doubt; its sort is unchecked against measurements", "r²SCAN": 287.64, "HSE06": 287.68, "PBEsol": 287.77}, {"member": "α-cristobalite SiO₂(101) with 4.9 single silanols per nm²", "note": "1s of C in LaCp3, bonded to H, 2 C and La; its own record has a doubt; its sort is unchecked against measurements. Its energy was slow to settle, probably as electrons drifted into a level that the hole pulls down, so every functional's value may include some or all of that transfer.", "HSE06": 289.15, "PBEsol": 289.2}]}]}